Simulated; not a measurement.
{"formula": "InNbF5", "space_group": "Imma", "property": "phonon spectrum", "method": {"name": "harmonic phonons by finite displacements in r²SCAN+rVV10", "program": "Our DFT code for the forces and phonopy 4.13 for the dynamical matrices, with our own scripts for the force constants, their interpolation and the sums", "known_error": "In our tests of r²SCAN, 11 of 136 crystals with a measured structure had an imaginary mode, and in 7 crystals whose lowest mode was at 20i to 73i cm⁻¹, VASP's lay within 9 cm⁻¹ of it. Those tests had phonopy's usual interpolation, and not this one, which hasn't been tested against measurement. It's least sure for the softest sound waves, which it can make too stiff or too soft, above all in layers, chains or molecules."}, "notes": ["The force constants are from frozen waves at 6 distinct wavevectors, on a superlattice that is at least 13 Å across.", "Its magnetic state has less symmetry than its space group, as has any distortion that comes with it, which can split modes, and where it makes two kinds of one named point, the softer is listed.", "The LO–TO splitting is from Born charges and ε∞ found by perturbation theory in our DFT code with PBEsol+U, on the crystal as relaxed in PBEsol+U, with a U of 3.5 eV on Nb, so the longitudinal modes and the highest frequency are less sure than the rest.", "The optical frequencies at Γ are without the shift of the longitudinal modes.", "The zone's boundary is listed only where a wave doubles the cell.", "A negative frequency is an imaginary one.", "Wavevectors q are in the reciprocal axes of the conventional cell.", "The remaining notes are on the crystal's structure and ground state.", "Without a U, the gap in r²SCAN+rVV10 of a compound with moments on an open d shell can be several times too narrow.", "r²SCAN+rVV10 can choose the wrong magnetic order, or give one to a crystal that really has none."], "caution": "Some of these results are doubtful; see the notes after them.", "values": {"has_imaginary_modes": true, "most_imaginary_frequency_cm-1": -114, "most_imaginary_at": "Γ", "highest_frequency_cm-1": 651, "optical_frequencies_at_gamma_cm-1": [-114, -56, -41, -10, 42, 59, 69, 78, 83, 88, 92, 96, 112, 118, 124, 127, 131, 146, 177, 177, 194, 197, 199, 215, 215, 224, 237, 261, 279, 328, 368, 487, 504, 507, 515, 528, 542, 557, 607], "highest_longitudinal_frequency_at_gamma_cm-1": 651, "frequencies_at_zone_boundary_cm-1": {"q = (0, 0, 1)": [-63, -51, -16, 31, 33, 34, 41, 47, 60, 61, 72, 75, 84, 86, 94, 103, 116, 124, 133, 135, 136, 144, 172, 182, 192, 206, 214, 220, 242, 248, 251, 261, 340, 488, 495, 502, 515, 517, 528, 546, 552, 602], "q = (0, 1/2, 1/2)": [-45, 24, 33, 39, 39, 39, 50, 55, 58, 59, 61, 61, 90, 93, 94, 98, 110, 118, 123, 132, 138, 151, 182, 192, 196, 205, 219, 229, 235, 239, 259, 278, 329, 378, 487, 494, 512, 520, 532, 544, 607, 644], "q = (1/2, 0, 1/2)": [18, 20, 37, 39, 43, 47, 52, 55, 56, 61, 71, 76, 79, 92, 101, 103, 108, 110, 135, 142, 151, 153, 179, 185, 220, 224, 237, 240, 240, 242, 255, 256, 346, 377, 509, 515, 526, 528, 545, 546, 554, 567], "q = (1/2, 1/2, 0)": [24, 24, 33, 33, 42, 42, 46, 46, 58, 58, 79, 79, 88, 88, 100, 100, 121, 121, 129, 129, 149, 149, 182, 182, 222, 222, 237, 237, 240, 240, 271, 271, 355, 355, 501, 501, 520, 520, 544, 544, 580, 580]}, "dispersion_cm-1": {"(ζ, 0, 0)": {"ζ = 0": [-114, -56, -41, 0, 0, 0, 42, 59, 60, 69, 78, 83, 88, 92, 100, 113, 118, 124, 127, 132, 146, 177, 192, 194, 199, 215, 215, 224, 230, 238, 261, 279, 328, 368, 497, 507, 515, 527, 539, 557, 587, 607], "ζ = 1/2*": [-48, -14, 25, 36, 39, 42, 52, 58, 66, 69, 75, 79, 79, 94, 96, 100, 112, 120, 139, 142, 143, 151, 176, 187, 217, 225, 227, 240, 242, 248, 268, 271, 324, 392, 501, 506, 515, 539, 543, 552, 559, 561], "ζ = 1": [-63, -51, -16, 31, 33, 34, 41, 47, 60, 61, 72, 75, 84, 86, 94, 103, 116, 124, 133, 135, 136, 144, 172, 182, 192, 206, 214, 220, 242, 248, 251, 261, 340, 488, 495, 502, 515, 517, 528, 546, 552, 602]}, "(0, ζ, 0)": {"ζ = 0": [-114, -56, -41, -9, 0, 0, 0, 42, 69, 78, 83, 87, 88, 92, 96, 113, 118, 124, 127, 137, 146, 177, 177, 194, 198, 199, 215, 215, 224, 239, 261, 279, 328, 368, 488, 507, 509, 515, 527, 557, 607, 651], "ζ = 1/2*": [-16, -9, 13, 22, 39, 47, 48, 52, 56, 66, 66, 73, 81, 86, 94, 100, 109, 117, 123, 136, 137, 168, 181, 190, 193, 207, 218, 223, 237, 242, 259, 274, 331, 406, 488, 505, 509, 517, 528, 547, 596, 627], "ζ = 1": [-63, -51, -16, 31, 33, 34, 41, 47, 60, 61, 72, 75, 84, 86, 94, 103, 116, 124, 133, 135, 136, 144, 172, 182, 192, 206, 214, 220, 242, 248, 251, 261, 340, 488, 495, 502, 515, 517, 528, 546, 552, 602]}, "(0, 0, ζ)": {"ζ = 0": [-114, -56, -41, -10, 0, 0, 0, 42, 59, 69, 83, 88, 90, 96, 112, 118, 124, 124, 131, 134, 147, 177, 178, 194, 197, 199, 215, 215, 224, 237, 261, 279, 333, 368, 487, 504, 515, 527, 542, 552, 607, 636], "ζ = 1/2*": [-58, -50, 16, 32, 35, 41, 42, 42, 45, 71, 75, 76, 80, 81, 98, 112, 119, 126, 129, 137, 150, 155, 177, 188, 198, 200, 213, 227, 237, 241, 259, 275, 331, 408, 487, 492, 516, 527, 545, 548, 599, 605], "ζ = 1": [-63, -51, -16, 31, 33, 34, 41, 47, 60, 61, 72, 75, 84, 86, 94, 103, 116, 124, 133, 135, 136, 144, 172, 182, 192, 206, 214, 220, 242, 248, 251, 261, 340, 488, 495, 502, 515, 517, 528, 546, 552, 602]}}, "density_of_states": {"bin_width_cm-1": 40, "percent_of_modes": [9, 16, 13, 10, 6, 10, 7, 1, 2, 1, 0, 0, 7, 7, 3, 1, 0], "percent_imaginary": 3.6}, "mean_frequency_cm-1": null, "zero_point_energy_meV_per_atom": null, "vibrational_entropy_J_per_K_mol_atoms": null, "isochoric_heat_capacity_J_per_K_mol_atoms": null}, "structure": {"cell": {"a": 7.975, "b": 8.019, "c": 7.837}, "sites": [["In", "4e", 0, 0.25, 0.7492], ["Nb", "4c", 0.25, 0.25, 0.25], ["F", "4e", 0, 0.25, 0.1871], ["F", "8g", 0.25, 0.0087, 0.25], ["F", "8i", 0.1831, 0.25, 0.491]], "relaxed_in": "r²SCAN+rVV10", "starting_structure": "a calculated one from the Alexandria database"}, "ground_state": {"method": "r²SCAN+rVV10", "program": "our DFT code", "energy_above_hull_meV_per_atom": 88, "magnetic_order": "ferromagnetic", "kind_of_order_is_decided_in_this_method": false}, "notes_on_the_results": {"notes": ["For the interpolation, each force constant, apart from the dipoles' part, which is summed by Ewald's method, is shared among its pair's periodic images, with weights that fall as the seventh power of their distance, and the shares are then adjusted to meet Born and Huang's conditions of rotational invariance and zero stress. That leaves the modes at the superlattice's own wavevectors as they were calculated.", "There are imaginary modes at 3 of the 6 wavevectors that were calculated. The lowest calculated mode is 114i cm⁻¹ at Γ. It has 61% of its kinetic energy on In and 39% on F. F moves furthest. So the crystal would distort at 0 K, unless zero-point motion prevents it. Heat can make such a structure stable, which harmonic phonons can't show.", "The sums over the modes don't count as values, since they need every mode to be real. With every imaginary mode, which is 3.6% of all, taken as a real one of the same size, the sums over the zone give a mean frequency of 215 cm⁻¹, a zero-point energy of 40.0 meV per atom, and at 298 K an entropy of 35.8 and a heat capacity of 22.0 J/(K·mol of atoms). The lowest gap in the spectrum runs from 300 to 312 cm⁻¹.", "The forces are those of its calculated ferromagnetic order at 0 K.", "The dispersion's lines are in the reciprocal axes of the conventional cell, and run from Γ up to the wave that doubles the primitive cell. A point with * is interpolated, which is least sure for the lowest branches, and can make a real mode imaginary, or an imaginary one real. At ζ = 0 the longitudinal modes have their shift for that direction. The moments make some equivalent directions unlike. Each line is only one of those, and its indices don't say which.", "The remaining notes are on the crystal's structure and ground state.", "The magnetic order is undecided, since an order that lay near or below parallel spins in rougher runs has no final run on this structure.", "A distortion to a lower symmetry strains the crystal by up to 0.5% and shifts atoms by up to 0.07 Å, which is averaged out in the structure that is given."]}, "run_times": {"this_property": ["Our DFT code, r²SCAN+rVV10 single point, 108 runs (spin-polarised): from 22 s (14 atoms, 6×6×6 k-mesh) to 2.9 min (28 atoms, 108 k-points) on 16 vCPUs, summing to 2.3 h.", "Our DFT code, PBEsol+U single point, 2 runs (28 atoms, 18 k-points, spin-polarised): 25 s each on 4 vCPUs (AMD EPYC).", "Our DFT code, PBEsol+U single point (14 atoms, 180 k-points, spin-polarised): 13 s on 16 vCPUs (AMD EPYC).", "Our DFT code, PBEsol+U search for the lowest filling of the orbitals (28 atoms, 9 k-points, spin-polarised, light settings): 3.3 min on 4 vCPUs (AMD EPYC).", "Our DFT code, PBEsol+U relaxation, 3 runs (28 atoms, spin-polarised): from 13 s (18 k-points, 2 steps) to 39 s (18 k-points, 16 steps) on 16 vCPUs (AMD EPYC), summing to 79 s.", "Our DFT code, PBEsol+U single point with band energies, 2 runs (14 atoms, 180 k-points, spin-polarised): 14 s (bands at 42 k-points) and 25 s (bands at 78 k-points) on 16 vCPUs (AMD EPYC).", "Our DFT code, PBEsol+U DFPT permittivity and Born charges with their ground state (14 atoms, 60 k-points, further k-points of its own for the field's response, spin-polarised): 51 s on 16 vCPUs (AMD EPYC).", "phonopy, phonon spectrum and thermal properties from given force constants (14 atoms): 7 s on 4 vCPUs (AMD EPYC).", "phonopy, phonon spectrum and thermal properties from given force constants (14 atoms): 57 s on 1 vCPU (Intel Xeon).", "phonopy, phonon density of states from given force constants (14 atoms): 22 s on 1 vCPU (Intel Xeon).", "phonopy, phonon dispersion from given force constants (14 atoms): 1 s on 1 vCPU (Intel Xeon).", "Together these used 38 vCPU-hours."]}}